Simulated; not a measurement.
{"formula": "CrRhTaO6", "space_group": "P4_2nm", "property": "electric field gradients and quadrupole couplings", "method": {"name": "r²SCAN+U (U = 1 eV on Cr)", "program": "dft", "known_error": "In our tests on 74 crystals, none a known magnet or with a U, 83 quadrupole couplings lay typically 10% from the measured ones, but small ones can be far off, and in four salts with nearly degenerate d orbitals Fe's Mössbauer splittings were mostly 1.6 to 3 times too large."}, "notes": ["The gradients are for atoms at rest. Vzz is the tensor's principal value of largest size. A coupling is the size of eQVzz/h, for the isotope's tabulated quadrupole moment Q (Stone, IAEA, INDC(NDS)-0833, 2021). A site's number counts its element's sites in the structure's order.", "Spin–orbit coupling is left out, which can move the gradients at and beside Ta. In our tests it moved some heavy elements' by next to nothing, and Bi's in Bi₂Se₃ by over half.", "The gradients are those of the magnetic state, whose order, uneven filling of the orbitals or slight distortion can give a site a gradient or an asymmetry that the structure's symmetry forbids. Where it makes a site's atoms differ, the largest is given. An NQR line leaves out the hyperfine field of that order, which would split it.", "The remaining notes are on the crystal's structure and ground state.", "The magnetic orders were compared without spin–orbit coupling, which is strong on Rh, and can change which is lowest.", "r²SCAN+U can choose the wrong magnetic order, or give one to a crystal that really has none."], "caution": "Some of these results are doubtful; see the notes after them.", "values": {"sites": {"Cr": {"Vzz_1e21_V_per_m2": 1.41, "asymmetry": 0.52, "isotope": "53Cr", "quadrupole_coupling_size_MHz": 5.13, "highest_NQR_line_MHz": 2.68}, "Rh": {"Vzz_1e21_V_per_m2": -8.14, "asymmetry": 0.07}, "Ta": {"Vzz_1e21_V_per_m2": 9.8, "asymmetry": 0.95, "isotope": "181Ta", "quadrupole_coupling_size_MHz": 751, "highest_NQR_line_MHz": 145}, "O1": {"Vzz_1e21_V_per_m2": 6.56, "asymmetry": 0.8, "Vzz_axis": "towards a neighbouring Rh", "isotope": "17O", "quadrupole_coupling_size_MHz": 4.06, "highest_NQR_line_MHz": 1.11}, "O2": {"Vzz_1e21_V_per_m2": 7.54, "asymmetry": 0.27, "Vzz_axis": "towards a neighbouring Rh", "isotope": "17O", "quadrupole_coupling_size_MHz": 4.67, "highest_NQR_line_MHz": 1.38}, "O3": {"Vzz_1e21_V_per_m2": 7.87, "asymmetry": 0.45, "Vzz_axis": "towards a neighbouring Rh", "isotope": "17O", "quadrupole_coupling_size_MHz": 4.87, "highest_NQR_line_MHz": 1.41}}}, "structure": {"cell": {"a": 4.608, "c": 9.058}, "sites": [["Cr", "2a", 0, 0, 0], ["Rh", "2a", 0, 0, 0.3349], ["Ta", "2a", 0, 0, 0.6646], ["O", "4c", 0.194, 0.194, 0.1652], ["O", "4c", 0.1962, 0.1962, 0.8338], ["O", "4c", 0.2021, 0.2021, 0.5051]], "relaxed_in": "r²SCAN+U (U = 1 eV on Cr)", "starting_structure": "a calculated one from the Alexandria database"}, "ground_state": {"method": "r²SCAN+U", "program": "dft", "energy_above_hull_meV_per_atom": 38, "magnetic_order": "ferrimagnetic"}, "notes_on_the_results": {"notes": ["By Löwdin's projections, O1's p orbital along the axis of Vzz holds 1.55 electrons, and the two across it 1.70 each on average; O2's p orbital along the axis of Vzz holds 1.54 electrons, and the two across it 1.70 each on average; O3's p orbital along the axis of Vzz holds 1.53 electrons, and the two across it 1.70 each on average. These counts move charge from anions to cations, so they compare only between sites with like neighbours, and to about 0.03 electron. In our tests an imbalance of under 0.2 electron followed the gradient poorly.", "At Cr, Rh and Ta, a coarser mesh of k-points may change the gradient by up to a quarter, or by 0.04 × 10²¹ V/m² where it is small.", "Where the asymmetry is near 1, Vzz's sign and axis say little.", "The remaining notes are on the crystal's structure and ground state.", "The electrons with a U may settle in several states, and this is the lowest that a search found in this cell.", "The crystal comes out as a metal with its U, which suits insulators: a U favours moments, and an order of charges or orbitals that would open a gap can be missed."]}, "run_times": {"this_property": ["r²SCAN+U single point with electric field gradients, 2 runs (18 atoms, spin-polarised): 44 s (486 k-points) and 55 s (968 k-points) on 16 vCPUs (AMD EPYC).", "r²SCAN+U single point (18 atoms, 512 k-points, spin-polarised): 53 s on 16 vCPUs (AMD EPYC).", "Together these used 41 vCPU-minutes."]}}